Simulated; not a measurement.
{"formula": "La3Al4Ge4", "space_group": "C2/m", "property": "optical response and colour of a metal", "method": {"name": "r²SCAN", "program": "dft", "known_error": "In our tests on 21 metals, its reflectance near 633 nm missed the measured one by 4 percentage points in the median, but by 19 to 28 in copper, TiN and AuAl₂, and in an earlier test by 38 in VN."}, "notes": ["The spectrum is that of independent particles, without local fields or spin–orbit coupling. The free electrons' damping isn't calculated, but taken as 0.1 eV. The transitions between bands are smeared by 0.1 eV, and their lifetimes, which would smooth peaks and dips, are left out.", "A reflectance is a flat surface's at normal incidence, and the colour is that of its mirror reflection in daylight. They and ε are means over polarisations. The film is free-standing and has that mean ε, and the sunlight is AM1.5G. The sphere is far smaller than the wavelength, and a value for a range is a mean over photon energy. The dip is the lowest clear local minimum from 390 to 750 nm, and its place is only rough.", "r²SCAN misplaces the f levels of La, so the transitions from or to them are unreliable.", "The lowest plasmon is taken as the first energy at which ε₁ rises through zero with an ε₂ under 2, or under 5 if that zero is sharp. The strongest peak of energy loss can lie far higher. Over 8 eV ε₁ often grazes zero, so the plasmon can be many eV wide, and another zero could have counted. Its energy hasn't been tested against measurement."], "structure": {"cell": {"a": 26.909, "b": 4.246, "c": 4.365, "beta": 94.25}, "sites": [["La", "2a", 0, 0, 0], ["La", "4i", 0.3587, 0, 0.934], ["Al", "4i", 0.0938, 0, 0.5335], ["Al", "4i", 0.2482, 0, 0.1926], ["Ge", "4i", 0.1868, 0, 0.614], ["Ge", "4i", 0.4531, 0, 0.4727]], "relaxed_in": "r²SCAN", "starting_structure": "a calculated one from the Alexandria database"}, "values": {"unscreened_plasma_energy_of_free_electrons_eV": 3.05, "least_unscreened_plasma_energy_over_polarisations_eV": 2.5, "polarisation_of_plasmon_and_onset": "in the direction in which the crystal conducts best", "lowest_plasmon_eV": 13.99, "interband_onset_eV": null, "reflectance_percent": {"450 nm": 52, "550 nm": 51, "633 nm": 55, "650 nm": 56}, "permittivity_at_633_nm": {"ε1": -2.8, "ε2": 18}, "dip_in_reflectance": {"wavelength_nm": 500, "reflectance_percent": 48}, "interband_ε2": {"0.5 eV": 79, "0.75 eV": 57, "1 eV": 42, "1.25 eV": 34, "1.5 eV": 29, "2 eV": 17, "3 eV": 16, "5 eV": 8.3}, "plasmonic_quality_−ε1/ε2_at_633_nm": 0.16, "colour_CIELAB": {"L*": 77, "a*": 4, "b*": 0, "C*": 4}, "sunlight_absorbed_by_an_opaque_piece_percent": 41, "daylight_through_a_10_nm_film_percent": 27, "width_of_hyperbolic_range_eV": 0.0, "absorption_of_a_small_sphere_in_water_um2_per_um3": {"400 to 700 nm": 14, "700 to 1350 nm": 4.6}, "mean_interband_ε2_from_800_to_2500_nm": 46}, "ground_state": {"method": "r²SCAN", "program": "dft", "energy_above_hull_meV_per_atom": 99, "magnetic_order": "none"}, "notes_on_the_results": {"notes": ["The free electrons' plasma energy is 3.05 eV (3.3 at 31° from a, 3.2 along b and 2.5 at 27° from c). The plasmon is given for light polarised in the direction in which the crystal conducts best. With the transitions between bands, the lowest plasmon lies at 13.99 eV, where that polarisation's ε₁ rises through zero and ε₂, with the free electrons' part, is 0.25.", "For light polarised in the direction in which the crystal conducts best, the ε₂ of the transitions between bands is already over 1 at 0.3 eV, the lowest energy that is looked at, so no onset is given. A clear window, in which it stays under 1 just above the plasmon, is looked for only where the plasmon lies under 5 eV.", "At 633 nm, by axis, ε is −9.6 + 19i at 36° from a, −0.97 + 17i along b and 2.3 + 16i at 32° from c. Depending on the polarisation, the reflectance runs from 48 to 64%, a contrast of 16 points.", "The absorption of a small sphere of it in water has no strong, clear peak between 0.5 and 5 eV, but rises to 64 μm² per μm³ by 5 eV. The sphere's plasmon needs ε₁ near −3.5 and a small ε₂.", "From 1.68 eV to 3.51 eV, ε₁ is negative for one polarisation and positive for another, and that is the widest of several such stretches. But to count as hyperbolic it has to be larger in size than ε₂ in both, and no such range is 0.05 eV wide. Within that stretch it comes nearest at 2.37 eV, where ε is −5.5 + 16i at 30° from a and 4.7 + 14i at 26° from c."]}, "run_times": {"this_property": ["r²SCAN single point with independent-particle optics (11 atoms, 256 k-points, 128-point k-mesh for the optics, 158 bands, k·p interpolation between the k-points): 52 s on 16 vCPUs (AMD EPYC)."]}}